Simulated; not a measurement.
{"formula": "La20Cr8C12Te7", "space_group": "Fm-3m", "property": "relaxed structure and formation energy", "method": {"name": "r²SCAN", "program": "dft", "known_error": "On magnetic metals in our tests, it missed measured formation enthalpies by 0.08 eV per atom and volumes by 2% on average. Its competing phases and elements may have used any of our builds. Put on one zero, their energies agreed within 0.13 meV per atom in nine of ten, but about one magnetic run in fifty ended in another state."}, "notes": ["A learned potential took the relaxation's first steps, and DFT finished it. No distortion of lower symmetry was looked for, except any that an order of spins or orbitals brings, so the crystal may be unstable against one.", "The values with spin–orbit coupling rest on a further run, with no atom moved and the spins started along c. All the others leave it out.", "The hull is built from a list of measured and predicted phases of these elements, in the same method. Most of those were relaxed by a learned potential and then loosely by DFT, which in a few left the potential's cell as it was.", "In our tests the cohesive energies of 22 transition metals missed by 0.4 eV per atom on average, and a compound carries its elements' errors in proportion.", "The states at the Fermi level are averaged over about 0.1 eV.", "A label such as La1 counts that element's sites, in the structure's order.", "Our list of phases has no other structure of this formula, so none was compared.", "r²SCAN can give a metal moments that are too large, or that the real one lacks, and can choose the wrong order."], "values": {"formation_energy_eV_per_atom": -0.781, "energy_above_hull_meV_per_atom": 0, "cohesive_energy_eV_per_atom": 5.33, "band_gap_eV": 0.0, "states_at_fermi_level_per_eV_per_atom": 0.4, "unenhanced_sommerfeld_coefficient_mJ_per_K2_per_mol_of_atoms": 0.93, "density_g_per_cm3": 6.26, "volume_Å3_per_atom": 23.87, "magnetic_order": "antiferromagnetic", "kind_of_order_is_decided_in_this_method": true, "net_moment_μB_per_formula_unit": 0.0, "formation_energy_with_spin_orbit_eV_per_atom": -0.78, "band_gap_with_spin_orbit_eV": 0.0, "states_at_fermi_level_with_spin_orbit_per_eV_per_atom": 0.39, "dimensions_of_bonding": 3, "is_polar": false, "nearest_neighbours_Å": {"Cr–C": 1.96, "La–C": 2.52, "La–Te": 3.39}, "neighbours": {"La1": "3 C at 2.74 Å, 3 Cr at 3.14 Å, 3 Te at 3.41 Å and 6 La at 3.94 Å [LaC₃Te₃ octahedron, angles 76 to 95°]", "La2": "2 C at 2.52 Å (87° apart), 2 Cr at 3.29 Å, 3 Te (2 at 3.39 and 1 at 4.00 Å) and 9 La (1 at 3.66, 4 at 3.94 and 4 at 4.00 Å)", "Cr": "3 C at 1.96 Å, 3 Cr at 2.51 Å and 6 La (3 at 3.14 and 3 at 3.29 Å)", "C": "2 Cr at 1.96 Å (79° apart) and 4 La (2 at 2.52 and 2 at 2.74 Å)", "Te1": "12 La at 4.00 Å", "Te2": "8 La (4 at 3.39 and 4 at 3.41 Å)"}, "lowest_mixture_of_other_formulas": [{"formula": "La2C2Te", "space_group": "C2/m", "share_of_atoms": 0.638, "formation_energy_eV_per_atom": -1.002, "structure_is_from": "our own calculations"}, {"formula": "Cr", "share_of_atoms": 0.17}, {"formula": "La", "share_of_atoms": 0.149}, {"formula": "LaTe", "space_group": "Fm-3m", "share_of_atoms": 0.043, "formation_energy_eV_per_atom": -1.836, "structure_is_from": "the Materials Project"}], "energy_above_that_mixture_meV_per_atom": -63}, "structure": {"cell": {"a": 16.494}, "sites": [["La", "32f", 0.3654, 0.3654, 0.3654], ["La", "48h", 0, 0.1716, 0.1716], ["Cr", "32f", 0.1963, 0.1963, 0.1963], ["C", "48g", 0.1049, 0.25, 0.25], ["Te", "4a", 0, 0, 0], ["Te", "24e", 0.2851, 0, 0]], "relaxed_in": "r²SCAN", "before_relaxation": {"source": "a guess, made by putting other elements into another crystal's structure, and relaxing or resizing it with learned potentials", "space_group": "Fm-3m", "cell": {"a": 16.48}, "sites": [["La", "32f", 0.3639, 0.3639, 0.3639], ["La", "48h", 0, 0.1704, 0.1704], ["Cr", "32f", 0.1918, 0.1918, 0.1918], ["C", "48g", 0.1036, 0.25, 0.25], ["Te", "4a", 0, 0, 0], ["Te", "24e", 0.2879, 0, 0]]}}, "notes_on_the_results": {"notes": ["Through its 3 C and 3 Te, La1 shares edges with 9 La and 3 Cr, and corners with 12 La (La–C/Te–La 134 to 159°). Through its 2 C and 3 Te, La2 shares edges with 11 La, and corners with 9 La (La–Te–La 120 to 180°) and 4 Cr. Through its 3 C, Cr shares edges with 3 La, and corners with 6 La and 3 Cr (Cr–C–Cr 79°).", "The formation energy is relative to double hcp La, antiferromagnetic bcc Cr, graphite and trigonal Te.", "The relaxed crystal is itself among the listed phases, one built by analogy with a form of La₂₀Mn₈C₁₂Te₇."]}, "run_times": {"relaxation_and_ground_state": ["The learned potential PET-OMat, first guess at the structure, which DFT may not use (47 atoms): 11 s on 4 vCPUs (AMD EPYC).", "r²SCAN single point (47 atoms, 2×2×2 k-mesh, spin-polarised): 65 s on 4 vCPUs (Intel Xeon).", "r²SCAN single point, 26 runs (light settings): from 29 s (47 atoms, 4×4×4 k-mesh) to 16 min (47 atoms, 4×4×4 k-mesh, spin-polarised) on 16 vCPUs, summing to 93 min.", "r²SCAN relaxation, 7 runs (47 atoms): from 76 s (4×4×4 k-mesh, spin-polarised, 6 steps) to 8.2 min (4×4×4 k-mesh, spin-polarised, 7 steps) on 16 vCPUs, summing to 21 min.", "r²SCAN single point with band energies (47 atoms, 5×5×5 k-mesh, bands at 20 k-points, spin-polarised): 1.8 min on 16 vCPUs (AMD EPYC).", "r²SCAN single point with density of states (47 atoms, 16 k-points, 128-point k-mesh for the density of states, spin-polarised): 4.3 min on 16 vCPUs (Intel Xeon).", "r²SCAN single point with density of states (47 atoms, 16 k-points, 128-point k-mesh for the density of states, spin-polarised): 74 s on 16 vCPUs (Intel Xeon).", "r²SCAN+SOC single point with density of states, 2 runs (47 atoms, 16 k-points, 128-point k-mesh for the density of states): 54 to 94 min each on 16 vCPUs (Intel Xeon).", "Together these used 72 vCPU-hours."]}}